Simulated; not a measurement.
{"formula": "Tl2Zn2PuTe4", "space_group": "C2/m", "property": "band gap", "method": {"name": "HSE06, without phonons or spin–orbit coupling", "program": "dft", "known_error": "In our tests HSE06 left no gap in two magnets that are measured to have one of about 1 eV or more."}, "notes": ["The calculation keeps the crystal's symmetry, so it could miss a gap that needs orbitals or charges to order, or atoms to pair.", "The remaining notes are on the crystal's structure and ground state.", "A partly filled 5f shell has several states in r²SCAN, and a calculation can end in one that is up to 0.1 eV per atom above the lowest, with another gap and another ranking of the magnetic orders. In our tests, r²SCAN's volumes for metals with moments on plutonium ran from 6% too small to 10% too large.", "The ground state's moments on plutonium are the spins alone, without the orbital moments that spin–orbit coupling brings. The real moments on plutonium, and their order, may be quite different, and in many such metals they vanish.", "DFT can miss strong correlation in the 5f bands of plutonium, so the real states at the Fermi level may be quite different.", "r²SCAN+rVV10 can give a metal moments that are too large, or that the real one lacks, and can choose the wrong order."], "caution": "The crystal's structure or ground state is in some doubt; see the notes after the results.", "structure": {"cell": {"a": 16.096, "b": 4.294, "c": 8.453, "beta": 107.35}, "sites": [["Tl", "4i", 0.1275, 0, 0.5449], ["Zn", "4i", 0.3305, 0, 0.0193], ["Pu", "2a", 0, 0, 0], ["Te", "4i", 0.2077, 0, 0.1841], ["Te", "4i", 0.4804, 0, 0.2579]], "relaxed_in": "r²SCAN+rVV10", "starting_structure": "a calculated one from the Alexandria database"}, "values": {"band_gap_eV": 0.0}, "ground_state": {"method": "r²SCAN+rVV10", "program": "dft", "energy_above_hull_meV_per_atom": 75, "band_gap_eV": 0.0, "band_gap_with_spin_orbit_eV": 0.0, "magnetic_order": "antiferromagnetic", "kind_of_order_is_decided_in_this_method": false}, "notes_on_the_results": {"notes": ["The remaining notes are on the crystal's structure and ground state.", "The magnetic order is undecided, since the lowest states are too close to rank with confidence.", "Spin–orbit coupling takes the ground state's density of states at the Fermi level from 0.39 to 0.46 per eV per atom."]}, "run_times": {"this_property": ["HSE06 single point with band energies, 2 runs (18 atoms, 30 k-points, bands at 10 k-points, spin-polarised): 23 to 30 min each on 32 vCPUs (AMD EPYC).", "PBEsol+U single point, 3 runs (18 atoms, 6 k-points, spin-polarised): 13 to 43 s each on 4 vCPUs (AMD EPYC), summing to 87 s.", "PBEsol+U search for the lowest filling of the orbitals (18 atoms, 6 k-points, spin-polarised, light settings): 31 s on 4 vCPUs (AMD EPYC).", "Together these used 29 vCPU-hours."]}}